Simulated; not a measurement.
{"formula": "Sc4Ir3Pt", "space_group": "R-3m", "property": "orbital make-up of the electronic states", "method": {"name": "r²SCAN, with Löwdin's projections of the states", "program": "our DFT code", "known_error": "In our tests on 61 crystals, our DFT code and VASP agreed within 0.05 eV on a centre and 1 point on a share nine times in ten, but another choice of orbitals often changes a share by 10 to 60% of itself, and typically moves a centre by 0.1 eV, or by 0.3 for an early metal's d and 0.7 for a metal's p."}, "notes": ["Our DFT code projects the states on free atoms' orbitals, made orthogonal by Löwdin's method, and our own script averages over energy, so counts and shares are approximate.", "A shell's centre is the mean energy of the middle 80% of its filled states, over all its element's atoms, and its marks are the means around their 10% and 90% points. Its count includes its share of the bonds, so a formally empty shell has one too.", "Energies are from the Fermi level, and states are counted down to −12 eV, or −17 for Sc 3d. A shell may have gaps between its marks, so its centre is a mean and needn't be a level. Weight in a distant band can pull a mark far out, and the centre too.", "Densities of states are of both spins, and are converged to about 5%, except beside narrow peaks and in dips. Those at the Fermi level are averaged over about 0.1 eV, so beside a steep edge they take in its tail.", "The rest of the states lies in shells that aren't named, such as most elements' outer s, or in no orbital, as between the atoms. Most metals' empty p shells aren't projected on, so their neighbours' counts and shares take in part of that weight.", "The d shell of Sc is wide enough to take in part of the neighbours' states, so its weight in the filled states and at the Fermi level can be too high.", "These states are calculated without spin–orbit coupling, which would split Ir 5d and Pt 5d."], "structure": {"cell": {"a": 4.57, "c": 22.381}, "sites": [["Sc", "6c", 0, 0, 0.124], ["Sc", "6c", 0, 0, 0.374], ["Ir", "3a", 0, 0, 0], ["Ir", "6c", 0, 0, 0.2502], ["Pt", "3b", 0, 0, 0.5]], "relaxed_in": "r²SCAN", "starting_structure": "a calculated one from the Alexandria database"}, "values": {"filled_shells": {"Sc 3d": {"electrons_per_atom": 1.8, "centre_eV": -3.16, "lower_mark_eV": -5.1, "upper_mark_eV": -1.0}, "Ir 5d": {"electrons_per_atom": 8.1, "centre_eV": -3.13, "lower_mark_eV": -4.6, "upper_mark_eV": -1.8}, "Pt 5d": {"electrons_per_atom": 9.0, "centre_eV": -4.11, "lower_mark_eV": -5.1, "upper_mark_eV": -2.4}}, "states_at_the_fermi_level_per_eV_per_atom": 0.53, "mean_states_per_eV_per_atom_in_ranges_from_the_fermi_level": {"−1.5 to 0 eV": 0.33, "−0.3 to 0 eV": 0.42, "0 to 0.3 eV": 0.57, "0 to 1.5 eV": 0.72}, "shares_at_the_fermi_level_percent": {"Ir 5d": 39, "Sc 3d": 26, "Pt 5d": 12, "the rest": 22}, "states_at_the_fermi_level_per_eV_per_atom_of_its_element": {"Sc 3d": 0.28, "Ir 5d": 0.56, "Pt 5d": 0.53}}, "ground_state": {"method": "r²SCAN", "program": "our DFT code", "energy_above_hull_meV_per_atom": 29, "magnetic_order": "none"}, "notes_on_the_results": {"notes": ["Within 1.5 eV of the Fermi level the density of states, per eV and atom and averaged over about 0.1 eV, is highest (1.13) at the upper end of that range. Within 1.5 eV of the Fermi level it is lowest (0.15) at −0.50 eV.", "The remaining notes are on the crystal's structure and ground state.", "Another structure of this formula, one built by analogy with a form of Sc₄OsIr₃, in space group P4/mmm, lies 19 meV per atom below the crystal."]}, "run_times": {"this_property": ["Our DFT code, r²SCAN single point with density of states (8 atoms, 9×9×9 k-mesh, 17×17×17 k-mesh for the density of states): 31 s on 16 vCPUs (Intel Xeon)."]}}